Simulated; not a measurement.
{"formula": "LiNbO3", "space_group": "R-3", "property": "refractive index and optical absorption", "method": {"name": "r²SCAN by independent particles, moved to HSE06's gap, without excitons, local fields, phonons or spin–orbit coupling", "program": "dft", "known_error": "In our tests on 54 crystals with direct gaps over 1.2 eV, it missed the refractive index measured below the gap by 3% on average, while Abbe numbers were about a quarter too high, and absorption near the edge was often only half the measured."}, "notes": ["The onsets share the error of HSE06's gap. In our tests on 35 oxides of early transition metals to which it gave over 4 eV, HSE06's gap was always wider than the measured one, mostly an edge of absorption, by 1.0 eV on average.", "Coordinates of k are in the reciprocal axes of the conventional cell.", "The remaining notes are on the crystal's structure and ground state.", "A real form can lie above another if it is made at high pressure or temperature. DFT can also misrank two forms, as r²SCAN puts rutile above anatase, and hcp Co above bcc.", "In a wide-gap oxide of Ti, V, Nb, Ta, Mo or W, the gap in r²SCAN is typically 0 to 15% below the measured edge of absorption, by our tests."], "structure": {"cell": {"a": 5.209, "c": 14.219}, "sites": [["Li", "6c", 0, 0, 0.1433], ["Nb", "6c", 0, 0, 0.3562], ["O", "18f", 0.029, 0.3173, 0.2556]], "relaxed_in": "r²SCAN", "starting_structure": "a measured one from the Crystallography Open Database"}, "values": {"refractive_index_at_long_wavelengths": 2.06, "electronic_permittivity": 4.24, "refractive_index_at_589_nm": 2.11, "refractive_index_at_589_nm_by_polarisation": {"across c": 2.19, "along c": 1.93}, "birefringence_at_long_wavelengths": 0.239, "birefringence_at_589_nm": 0.262, "abbe_number": 32, "onset_of_direct_absorption_at_1_per_μm_eV": 5.53, "onset_above_band_gap_eV": 0.03, "onset_of_direct_absorption_at_10_per_μm_eV": 5.74, "direct_absorption_at_589_nm_per_μm": 0, "efficiency_of_an_ideal_solar_cell_0.5_μm_thick_by_direct_absorption_percent": 0.0}, "measured": ["Measured on LiNbO3 (R3c): electronic permittivity 4.5 (single crystal, at 1060 nm, square of refractive index at 1.06 um).", "Measured on LiNbO3 (trigonal, R3c): refractive index 2.286 (at 633 nm).", "Measured on LiNbO3 (R3c): refractive index 2.2967 (single crystal, at 632.8 nm, in the basal plane).", "Measured on LiNbO3 (R3c): refractive index 2.203 (along c).", "Measured on LiNbO3 (R3c): refractive index 2.2 (at 1060 nm, 298 K).", "Measured on LiNbO3 (R3c): refractive index 2.2 (at 1500 nm, in the basal plane).", "Measured on LiNbO3 (trigonal, R3c): refractive index 2.2 (single crystal, at 633 nm, along c).", "Measured on LiNbO3 (R3c): refractive index 2.21 (at 1550 nm).", "Measured on LiNbO3 (phase not stated): refractive index 2.23 (single crystal, at 1060 nm, in the basal plane, phase matching tuned at 107 C).", "Measured on LiNbO3 (R3c): refractive index 2.21 (at 600 nm, along c, 298 K).", "Measured on LiNbO3 (R3c): size of the birefringence 0.0898 (single crystal, at 650 nm).", "Measured on LiNbO3 (R3c): size of the birefringence 0.086 (single crystal, at 633 nm).", "Measured on LiNbO3 (R3c): size of the birefringence 0.09 (single crystal, at 589 nm)."], "ground_state": {"method": "r²SCAN", "program": "dft", "energy_above_hull_meV_per_atom": 31, "magnetic_order": "none"}, "notes_on_the_results": {"notes": ["Every transition is moved up by 1.08 eV, which makes the least direct gap 5.50 eV, as in HSE06. That is also its band gap.", "The transition across r²SCAN's least direct gap, at a point near k = (0.5, −0.47, 0.37), is weak: its Kane energy 2|p|²/m is 0.12 eV, as a mean over polarisations (0.18 across c and 0.00 along c). The first transition at that point whose mean Kane energy is 1 eV or more lies 0.65 eV higher.", "Some polarisation reaches 1 per μm at 5.52 eV, and at 5.63 eV all of them do, a spread of 0.12 eV. By axis, it is first reached at 5.52 eV across c and 5.63 eV along c.", "Up to 13 eV, the mean ε₂, smoothed, has peaks of 7.0 at 6.9 eV, 7.3 at 9.9 eV and 9.6 at 10.6 eV.", "The remaining notes are on the crystal's structure and ground state.", "The crystal lies 31 meV per atom above another structure of this formula, a measured one (COD 2101175) in space group R3c."]}, "run_times": {"this_property": ["HSE06 single point with band energies (10 atoms, 4×4×4 k-mesh, bands at 3 k-points): 17 s on 16 vCPUs (AMD EPYC).", "r²SCAN single point with independent-particle optics, 2 runs (10 atoms, 162 k-points): 17 s (1 k-point for the optics, 27 empty bands) and 7.1 min (37 empty bands) on 4 vCPUs (Intel Xeon).", "Together these used 34 vCPU-minutes."]}}